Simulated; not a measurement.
{"formula": "Na2NiGaO4", "space_group": "P2/m", "property": "refractive index and optical absorption", "method": {"name": "r²SCAN+U by independent particles, moved to HSE06's gap, without excitons, local fields, phonons or spin–orbit coupling", "program": "dft", "known_error": "We have no test on magnets, and in our tests on 54 other crystals with direct gaps over 1.2 eV, it missed the refractive index measured below the gap by 3% on average."}, "notes": ["HSE06 can hold up moments and open a false gap in a compound that is really a metal, as many with one d electron or a mixed valence are.", "The onsets share the error of HSE06's gap. In our tests on 44 magnetic insulators of 3d metals, HSE06 missed the measured gap, mostly an edge of absorption, by 0.7 eV on average, and was usually too wide.", "Coordinates of k are in the reciprocal axes of the conventional cell.", "The remaining notes are on the crystal's structure and ground state.", "In our tests on oxides, the gap in r²SCAN with a U missed measured ones by 0.5 eV on average, and was about as often too wide as too narrow.", "r²SCAN+U can choose the wrong magnetic order, or give one to a crystal that really has none."], "caution": "Some of these results are doubtful; see the notes after them.", "values": {"refractive_index_at_long_wavelengths": 2.12, "electronic_permittivity": 4.51, "refractive_index_at_589_nm": 2.67, "refractive_index_at_589_nm_by_polarisation": {"nearly perpendicular to the ab plane": 2.04, "along b": 2.66, "at 4° from a": 3.18}, "birefringence_at_long_wavelengths": 0.39, "birefringence_at_589_nm": 1.148, "abbe_number": null, "onset_of_direct_absorption_at_1_per_μm_eV": 2.15, "onset_above_band_gap_eV": 0.23, "onset_of_direct_absorption_at_10_per_μm_eV": 2.25, "direct_absorption_at_589_nm_per_μm": 0, "efficiency_of_an_ideal_solar_cell_0.5_μm_thick_by_direct_absorption_percent": 17.1}, "structure": {"cell": {"a": 5.266, "b": 2.893, "c": 5.61, "beta": 109.85}, "sites": [["Na", "1a", 0, 0, 0], ["Na", "1e", 0.5, 0.5, 0], ["Ni", "1f", 0, 0.5, 0.5], ["Ga", "1g", 0.5, 0, 0.5], ["O", "2m", 0.2198, 0, 0.6885], ["O", "2n", 0.2801, 0.5, 0.2928]], "relaxed_in": "r²SCAN+U (U = 2.4 eV on Ni)", "starting_structure": "a calculated one from the Alexandria database"}, "ground_state": {"method": "r²SCAN+U", "program": "dft", "energy_above_hull_meV_per_atom": 21, "magnetic_order": "ferromagnetic", "kind_of_order_is_decided_in_this_method": false}, "notes_on_the_results": {"notes": ["Every transition is moved up by 1.53 eV, which makes the least direct gap 2.15 eV, as in HSE06. The band gap in HSE06 is 1.92 eV, and without phonons nothing is absorbed between the two.", "The transition across r²SCAN+U's least direct gap, at a point near k = (0.5, 0.32, 0), is weak: its Kane energy 2|p|²/m is 0.19 eV, as a mean over polarisations. No transition at that point up to 3.0 eV higher has a mean Kane energy of 1 eV.", "Some polarisation reaches 1 per μm at 2.15 eV, and at 2.28 eV all of them do, a spread of 0.13 eV. The first polarisation lies at 8° from a and the last nearly perpendicular to the ab plane, 86° apart.", "Up to 9 eV, the mean ε₂, smoothed by 0.1 eV, has 5 peaks, of which the lowest in energy and the most prominent are 4.6 at 2.4 eV, 3.0 at 3.8 eV, 3.3 at 5.5 eV and 3.3 at 6.3 eV.", "The mean index doesn't rise from 656 nm to 486, where it is 2.39 and 1.81, so it has no Abbe number.", "Sunlight (AM1.5G) offers 16.6 mA/cm² above the band gap of 1.92 eV, of which a film 500 nm thick on a mirror, with no reflection at its front, absorbs 11.5 by direct transitions. With only the radiative loss of a perfect absorber with that gap, a film's efficiency would be 17.1%. That is as uncertain as the absorption near the edge.", "The shift exceeds the gap that it corrects, so the strength of the absorption near the edge is uncertain. Where that absorption is strong, the index is uncertain too, even at long wavelengths. In a magnet one shift for all transitions is crude, and those within an ion's own shell, which colour many such crystals, are missing.", "The remaining notes are on the crystal's structure and ground state.", "The magnetic order is undecided, since the lowest states are too close to rank with confidence.", "The gap depends on the order: in r²SCAN+U and on the same k-points, another state, with opposed spins and no net moment, has a gap that is 0.09 eV wider."]}, "run_times": {"this_property": ["HSE06 single point with band energies (8 atoms, 96 k-points, bands at 4 k-points, spin-polarised): 21 s on 16 vCPUs (Intel Xeon).", "r²SCAN+U single point with independent-particle optics (8 atoms, 504 k-points, 252-point k-mesh for the optics, 63 bands, k·p interpolation between the k-points, spin-polarised): 19 s on 16 vCPUs (Intel Xeon).", "r²SCAN+U single point with independent-particle optics (8 atoms, 504 k-points, 1 k-point for the optics, 16 empty bands, spin-polarised): 27 s on 16 vCPUs (Intel Xeon).", "Together these used 18 vCPU-minutes."]}}